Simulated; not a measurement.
{"material": "amorphous SiO₂/largely crystalline HfO₂ with an oxide layer of 50% Sm and 50% V", "family": "dipole layers between amorphous silica and largely crystalline hafnia", "design": {"dopant": "Sm", "codopant": "V", "share": 50}, "added_cations_1e14_per_cm2": {"Sm": 3.63, "V": 3.63}, "method": "Learned potentials made this structure. NEP89 quenched the two films, and PET-MAD relaxed them, and then, with every mass set to 25 u, melted the middle of the stack at 5000 K, held it at 3200 K for 4.5 ps, cooled it to 1400 K in 9 ps and then to 100 K, and relaxed it. r²SCAN in our DFT code at 500 eV (PAW, Γ point, dipole correction) then relaxed it for up to 12 steps, towards 0.12 eV/Å. Atoms tagged 0 stayed where the potentials put them, and those tagged 2 moved as one body. The undoped stacks' and crystalline oxides' values were calculated beforehand in our DFT code, with the same PAW files. A threshold shift is the vacuum step of a blank, which is the same stack with a layer of HfO₂, less this stack's. The learned potential is poor for open 4f shells, so it melted Y in place of Sm, and only the DFT relaxation tells the two apart. There Sm is trivalent, with its 4f electrons held in the core, so their levels are left out of the gap.", "check_against_measurements": "This method missed its check: for six elements, differences between mean shifts were 0.32 V off, where 0.25 was allowed and predicting no change gives 0.44. That supports a large change's direction, and not its size. The other quantities are unchecked. No measured shift was compared for Sm. No measured shift was compared for V.", "limits": "There is no silicon channel, gate metal or fixed charge, and the layer was put at the interface by hand. The potentials have no explicit long-range electrostatics. PET-MAD's energies favour large dipoles more than r²SCAN's do, so it probably exaggerates differences between layers. The slab's free faces can set its gap. The melt's height is fixed by an assumed volume for each oxide, which the added thickness mostly repeats.", "note": "This is one small glass. Its step scatters from glass to glass by 0.6 to 1.2 V, depending on the layer, so only the mean of many is a prediction. A state's shares are as our DFT code divides it among the atoms, and another division would give other shares.", "caution": "Some of these results are doubtful; see the notes after them.", "zero_of_the_shifts": "The blank only adds HfO₂ to HfO₂, which should shift nothing, yet its vacuum step lies 0.26 ± 0.05 V from that of the stack with no layer, for an unknown cause. So the zero of these shifts is unsure by about that much, and those from the blank were mostly more negative than the measured ones. This layer's mean shift is negative from the blank and positive from the stack with no layer, so the calculation doesn't show which way it moves a threshold.", "threshold_shift_of_all_cells_V": {"mean": -0.241, "standard_error": 0.066, "cells": 127, "mean_from_the_stack_with_no_layer": 0.026}, "r2SCAN": {"vacuum_step_hafnia_less_silica_eV": -0.814, "slab_gap_eV": 2.642, "highest_filled_state_shares": {"Si": 0.0, "O": 0.96, "Hf": 0.03, "Sm": 0.01, "V": 0.0}, "lowest_empty_state_shares": {"Si": 0.0, "O": 0.25, "Hf": 0.02, "Sm": 0.01, "V": 0.72}, "threshold_shift_V": -0.965, "largest_force_left_eV_per_angstrom": 0.594, "dopants": {"Sm": {"effective_coordination_number": 5.83, "oxygen_bond_angstrom": 2.344, "share_of_its_oxygens_on_Si": 0.13, "share_of_its_oxygens_on_Hf": 0.74}, "V": {"effective_coordination_number": 3.71, "oxygen_bond_angstrom": 1.717, "share_of_its_oxygens_on_Si": 0.19, "share_of_its_oxygens_on_Hf": 0.44}}, "Si_O_Si_bridges": 45, "oxygens_on_one_Si": 6, "O_O_bonds": 0}, "structure_from_the_learned_potentials": {"cell_angstrom": [10.5, 10.5, 30.0], "elements": "Si O O Si O O O O O O O O O O Si O O O O Si O Si O Si O O O Si O O Si O Si Si O O O O O Si O O Si Si Si Si Si O O O O O O Si Si O O O Si Si Si Si O O O O O O Si Si O O O O O Hf O O Hf Hf O O O Hf Hf O Hf O Hf O O Hf O O O O O O O O O O Hf Hf O Hf O Hf Hf Hf O O Hf O O O O O O O O Hf O O O O O O Hf O O Hf O Hf Hf O Hf O Hf Hf Hf O O O Sm Sm O O Sm O V O O O O O V O V V O Sm O O O O O O", "tags": "011000001100101101111111010100100110011011101011111001101100001100000110122221121212221222111222221221211121111121112211121121211222111122212122111111111111111111111111", "positions_angstrom": [[5.218, 5.362, 8.117], [1.307, 6.132, 11.905], [8.269, 3.894, 9.443], [4.324, 3.213, 6.228], [1.137, 1.319, 6.044], [6.629, 0.207, 6.247], [0.399, 10.289, 8.198], [4.559, 6.758, 7.558], [2.193, 4.369, 10.106], [2.353, 3.932, 17.384], [2.836, 3.386, 5.586], [2.194, 7.564, 6.774], [0.897, 8.096, 9.989], [7.838, 1.337, 8.364], [2.158, 2.852, 9.481], [9.911, 5.876, 10.181], [4.456, 1.588, 6.357], [9.118, 9.292, 9.962], [6.097, 6.023, 11.655], [8.898, 1.325, 12.333], [5.01, 5.227, 9.688], [4.674, 9.619, 9.551], [4.697, 0.281, 10.787], [5.885, 2.698, 18.179], [0.028, 6.51, 5.626], [8.882, 10.221, 12.464], [10.154, 7.907, 7.779], [0.271, 6.974, 11.01], [5.563, 3.87, 5.352], [4.366, 4.037, 7.651], [1.354, 2.023, 12.244], [4.326, 9.26, 6.406], [7.028, 4.199, 6.054], [8.771, 5.408, 9.125], [9.917, 7.843, 12.063], [3.38, 8.829, 8.77], [7.637, 2.713, 6.262], [5.553, 8.286, 9.975], [4.819, 3.256, 11.567], [1.472, 2.885, 6.323], [3.668, 5.461, 12.069], [7.547, 6.503, 9.457], [6.629, 7.218, 10.638], [0.607, 7.782, 6.456], [2.202, 4.818, 11.671], [0.201, 0.11, 6.577], [8.836, 8.921, 11.548], [4.866, 4.736, 14.74], [10.33, 1.906, 12.734], [7.288, 3.686, 15.619], [7.419, 8.194, 11.636], [1.792, 2.91, 7.914], [9.182, 0.542, 6.266], [4.987, 4.878, 11.272], [7.765, 2.365, 9.592], [9.522, 5.233, 7.675], [6.193, 2.381, 9.804], [3.609, 2.187, 9.5], [10.381, 8.952, 9.011], [7.81, 1.194, 6.762], [5.103, 0.162, 6.799], [3.623, 8.076, 7.345], [1.314, 1.968, 10.581], [8.531, 1.72, 10.831], [5.194, 0.178, 8.406], [0.514, 9.245, 5.742], [6.644, 5.122, 7.349], [0.252, 3.848, 5.85], [9.777, 5.136, 6.088], [4.832, 1.939, 10.488], [1.856, 3.547, 12.585], [8.309, 4.967, 5.366], [5.359, 3.518, 19.534], [5.388, 8.547, 22.823], [5.389, 5.828, 22.639], [1.891, 7.082, 24.22], [1.89, 5.828, 22.639], [2.481, 5.267, 15.296], [8.962, 6.3, 20.553], [5.386, 1.827, 24.212], [3.417, 4.766, 20.996], [3.636, 0.534, 24.576], [3.867, 10.053, 20.948], [7.137, 9.664, 23.109], [0.138, 4.419, 23.126], [1.885, 3.302, 22.83], [1.617, 5.969, 17.018], [7.134, 2.974, 24.646], [8.884, 1.827, 24.214], [8.887, 3.305, 22.833], [7.282, 4.781, 20.994], [0.024, 8.651, 19.12], [7.004, 9.699, 20.973], [7.136, 8.228, 24.642], [1.881, 0.578, 22.625], [8.891, 5.833, 22.645], [8.884, 0.58, 22.626], [1.889, 8.549, 22.822], [0.26, 7.217, 20.776], [0.135, 2.973, 24.648], [5.386, 0.576, 22.624], [1.678, 5.753, 19.046], [3.637, 4.417, 23.119], [1.979, 0.211, 20.401], [10.347, 4.495, 20.946], [5.277, 5.405, 20.276], [3.639, 8.23, 24.641], [2.212, 6.676, 20.693], [8.78, 3.329, 19.94], [5.441, 7.037, 17.498], [0.974, 8.035, 17.41], [5.582, 7.104, 15.396], [5.388, 7.08, 24.221], [4.725, 8.843, 18.319], [2.851, 1.954, 20.215], [10.169, 1.862, 20.357], [7.134, 0.532, 24.581], [3.641, 5.785, 24.593], [3.175, 10.23, 15.913], [8.765, 7.918, 19.48], [1.51, 0.156, 18.375], [3.638, 9.665, 23.105], [6.333, 7.072, 19.503], [2.964, 2.505, 15.207], [7.138, 5.785, 24.599], [2.157, 8.605, 19.66], [8.888, 8.551, 22.831], [0.121, 9.856, 20.95], [8.767, 0.357, 20.464], [5.388, 3.301, 22.827], [0.146, 5.786, 24.602], [1.884, 1.827, 24.213], [7.108, 5.835, 16.87], [5.372, 8.698, 20.236], [2.766, 9.106, 17.558], [4.494, 5.678, 18.402], [0.139, 9.667, 23.107], [0.133, 0.532, 24.582], [8.89, 7.084, 24.227], [8.809, 4.49, 17.047], [7.137, 4.419, 23.124], [4.143, 7.258, 20.843], [3.635, 2.974, 24.642], [0.142, 8.23, 24.641], [1.532, 3.558, 19.525], [3.65, 6.782, 14.412], [10.287, 5.629, 16.488], [10.095, 3.14, 18.19], [10.243, 1.132, 17.077], [0.66, 0.037, 15.237], [2.137, 10.271, 14.506], [7.49, 3.085, 18.155], [8.128, 0.981, 16.052], [5.59, 1.177, 18.633], [8.841, 5.218, 18.932], [2.22, 0.888, 13.009], [3.511, 3.744, 16.014], [7.505, 1.899, 20.607], [6.44, 5.447, 15.157], [8.194, 2.317, 15.089], [4.97, 3.158, 16.913], [5.116, 1.639, 20.654], [7.852, 1.956, 13.381], [9.71, 2.894, 15.579], [2.335, 8.686, 13.964], [9.333, 10.306, 18.597], [7.422, 5.713, 13.948], [3.329, 7.354, 16.637]]}, "structure_after_r2SCAN": {"cell_angstrom": [10.5, 10.5, 30.0], "elements": "Si O O Si O O O O O O O O O O Si O O O O Si O Si O Si O O O Si O O Si O Si Si O O O O O Si O O Si Si Si Si Si O O O O O O Si Si O O O Si Si Si Si O O O O O O Si Si O O O O O Hf O O Hf Hf O O O Hf Hf O Hf O Hf O O Hf O O O O O O O O O O Hf Hf O Hf O Hf Hf Hf O O Hf O O O O O O O O Hf O O O O O O Hf O O Hf O Hf Hf O Hf O Hf Hf Hf O O O Sm Sm O O Sm O V O O O O O V O V V O Sm O O O O O O", "tags": "011000001100101101111111010100100110011011101011111001101100001100000110122221121212221222111222221221211121111121112211121121211222111122212122111111111111111111111111", "positions_angstrom": [[5.218, 5.362, 8.117], [1.308, 6.17, 11.84], [8.126, 3.905, 9.416], [4.324, 3.213, 6.228], [1.137, 1.319, 6.044], [6.629, 0.207, 6.247], [0.399, 10.289, 8.198], [4.559, 6.758, 7.558], [2.289, 4.394, 10.048], [2.841, 4.215, 17.148], [2.836, 3.386, 5.586], [2.194, 7.564, 6.774], [0.886, 8.105, 9.985], [7.838, 1.337, 8.364], [2.392, 2.885, 9.415], [9.883, 5.862, 10.173], [4.456, 1.588, 6.357], [9.084, 9.275, 9.915], [6.066, 6.095, 11.672], [9.217, 1.365, 12.132], [5.101, 5.192, 9.686], [4.65, 9.625, 9.547], [4.592, 0.254, 10.776], [6.329, 3.053, 17.873], [0.028, 6.51, 5.626], [8.748, 10.332, 12.324], [10.154, 7.907, 7.779], [0.228, 6.989, 10.994], [5.563, 3.87, 5.352], [4.366, 4.037, 7.651], [1.676, 2.008, 12.164], [4.326, 9.26, 6.406], [7.028, 4.199, 6.054], [8.737, 5.397, 9.119], [9.874, 7.887, 12.029], [3.38, 8.829, 8.77], [7.637, 2.713, 6.262], [5.535, 8.293, 9.95], [4.891, 3.274, 11.553], [1.472, 2.885, 6.323], [3.678, 5.487, 12.005], [7.543, 6.525, 9.453], [6.622, 7.248, 10.619], [0.607, 7.782, 6.456], [2.209, 4.868, 11.61], [0.201, 0.11, 6.577], [8.79, 8.964, 11.51], [5.436, 5.078, 14.366], [10.739, 1.458, 12.639], [7.828, 4.112, 15.343], [7.368, 8.252, 11.623], [1.792, 2.91, 7.914], [9.182, 0.542, 6.266], [5.017, 4.889, 11.28], [7.913, 2.305, 9.646], [9.522, 5.233, 7.675], [6.517, 1.969, 10.32], [3.91, 2.323, 9.412], [10.381, 8.952, 9.011], [7.81, 1.194, 6.762], [5.103, 0.162, 6.799], [3.623, 8.076, 7.345], [1.682, 1.918, 10.521], [9.115, 1.825, 10.593], [5.194, 0.178, 8.406], [0.514, 9.245, 5.742], [6.644, 5.122, 7.349], [0.252, 3.848, 5.85], [9.777, 5.136, 6.088], [4.957, 1.894, 10.557], [1.796, 3.611, 12.513], [8.309, 4.967, 5.366], [5.693, 3.798, 19.224], [5.671, 8.839, 22.594], [5.672, 6.12, 22.41], [2.174, 7.374, 23.992], [2.173, 6.121, 22.41], [2.973, 5.534, 15.057], [9.051, 6.716, 20.27], [5.669, 2.119, 23.983], [3.708, 4.987, 20.766], [3.919, 0.826, 24.348], [4.155, 10.254, 20.752], [7.42, 9.956, 22.88], [0.421, 4.712, 22.898], [2.168, 3.594, 22.601], [2.078, 6.267, 16.777], [7.417, 3.266, 24.418], [9.168, 2.119, 23.986], [9.17, 3.597, 22.605], [7.586, 5.015, 20.764], [0.336, 8.928, 18.836], [7.286, 10.041, 20.741], [7.42, 8.52, 24.414], [2.164, 0.87, 22.397], [9.174, 6.125, 22.416], [9.167, 0.872, 22.397], [2.172, 8.841, 22.594], [0.455, 7.491, 20.445], [0.418, 3.265, 24.419], [5.669, 0.868, 22.396], [2.098, 6.072, 18.791], [3.92, 4.709, 22.89], [2.283, 0.453, 20.196], [10.692, 4.762, 20.758], [5.581, 5.626, 20.077], [3.922, 8.522, 24.413], [2.439, 6.976, 20.478], [9.19, 3.659, 19.734], [5.953, 7.374, 17.289], [1.393, 8.3, 17.18], [6.048, 7.44, 15.223], [5.671, 7.372, 23.993], [5.139, 9.083, 18.215], [3.236, 2.135, 19.981], [10.552, 2.128, 20.089], [7.417, 0.824, 24.353], [3.924, 6.077, 24.365], [3.63, 10.454, 15.761], [9.022, 8.29, 19.09], [1.892, 0.394, 18.156], [3.921, 9.957, 22.876], [6.796, 7.291, 19.585], [3.467, 2.773, 14.994], [7.422, 6.078, 24.37], [2.453, 8.865, 19.468], [9.172, 8.843, 22.602], [0.406, 10.11, 20.715], [9.101, 0.644, 20.209], [5.671, 3.593, 22.598], [0.429, 6.078, 24.373], [2.167, 2.119, 23.985], [7.592, 6.207, 16.666], [5.678, 8.892, 20.143], [3.177, 9.336, 17.399], [5.003, 6.026, 18.174], [0.422, 9.959, 22.878], [0.416, 0.824, 24.353], [9.174, 7.376, 23.998], [9.254, 4.863, 16.839], [7.42, 4.711, 22.895], [4.395, 7.462, 20.611], [3.918, 3.266, 24.414], [0.425, 8.522, 24.412], [1.939, 3.827, 19.37], [4.145, 7.094, 14.095], [10.756, 5.934, 16.226], [10.494, 3.517, 17.956], [10.667, 1.465, 16.848], [1.108, 0.245, 15.044], [2.6, 10.49, 14.366], [7.917, 3.467, 17.908], [8.531, 1.391, 15.711], [6.051, 1.509, 18.215], [9.231, 5.577, 18.731], [2.799, 1.121, 12.919], [3.955, 4.057, 15.775], [7.904, 2.212, 20.321], [6.94, 5.818, 14.899], [8.686, 2.724, 14.761], [5.494, 3.608, 16.593], [5.524, 1.834, 20.326], [8.33, 2.353, 13.049], [10.22, 3.22, 15.235], [2.749, 8.931, 13.75], [9.679, 10.624, 18.344], [7.924, 6.186, 13.715], [3.772, 7.641, 16.437]]}, "notes_on_the_results": {"known_limit": "Where our DFT code holds a lanthanide's 4f shell in the core, it uses pslibrary's PAW files with an added f projector. That projector was set by agreement with VASP, so a repeat in VASP isn't wholly independent. "}, "run_times": ["melt and quench of 2 cells with the learned potential PET-MAD, 64 runs (168 atoms): 2,203 to 5,305 s each on 4 vCPUs (AMD EPYC, Intel Xeon).", "r²SCAN relaxation in our DFT code, 128 runs (168 atoms): 153 to 782 s each on 16 vCPUs (AMD EPYC, Intel Xeon).", "HSE06 single point in our DFT code, 4 runs (168 atoms): 536 to 917 s each on 16 vCPUs (AMD EPYC)."]}